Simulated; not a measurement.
{"formula": "CeRhIn5", "space_group": "P4/mmm", "property": "the elastic constants, and the bulk, shear and Young's moduli", "method": {"name": "small strains, starting from the crystal as relaxed in r²SCAN", "program": "VASP 6.6.1", "run_in": "r²SCAN", "as_run": ["VASP strained the relaxed crystal, in r²SCAN."], "in_general": "The cell is strained slightly along each independent direction, its atoms are relaxed, and the elastic constants are read from the stresses, in the ground state's own method and magnetic order. The moduli are Hill's means for a dense polycrystal at 0 K. They say how a perfect crystal gives at first, and nothing of when it yields or breaks. Our DFT code, VASP or ABINIT gives the forces and stresses, and our own scripts fit the constants to them. Outside our DFT code they also relax the atoms, and they correct VASP's stress for its cutoff."}, "notes": ["VASP strained the relaxed crystal, in r²SCAN."], "values": {"bulk_modulus_in_GPa": null, "shear_modulus_in_GPa": null, "Young's_modulus_in_GPa": null}, "structure": {"cell": {"a": 4.683, "c": 7.552}, "sites": [["Ce", "1a", 0, 0, 0], ["Rh", "1b", 0, 0, 0.5], ["In", "1c", 0.5, 0.5, 0], ["In", "4i", 0, 0.5, 0.3054]], "relaxed_in": "r²SCAN", "starting_structure": "a calculated one from the Materials Project"}, "notes_on_the_results": {"notes": ["Stiffness: no result. A strained cell's calculation didn't finish."]}, "run_times": {"this_calculation": ["VASP, r²SCAN single point (7 atoms, 200 k-points, spin-polarised, light settings): 13 min on 4 vCPUs (Intel Xeon).", "The learned potential PET-OMat, finite-difference Hessian to precondition DFT's relaxation (14 atoms): 8 s on 4 vCPUs (Intel Xeon).", "VASP, r²SCAN relaxation in a fixed cell for the elastic constants, unfinished (14 atoms, 9×9×9 k-mesh, spin-polarised): 5.0 h on 32 vCPUs (AMD EPYC).", "Together these used 161 vCPU-hours."]}}